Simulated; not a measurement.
{"formula": "Ti6O", "space_group": "P-31c", "property": "core-level shift in X-ray photoemission", "of": {"line": "Ti 2p", "reference": "titanium, in space group 194"}, "method": {"name": "r²SCAN without spin–orbit coupling, with a core electron lifted to the Fermi level on one atom in a supercell of 42 atoms, and the valence electrons relaxed (ΔSCF). Our own script subtracts the reference crystal's result", "program": "VASP 6.6.1", "known_error": "In our tests on 43 lines of metals it missed the measured shifts by 0.3 eV on average, and Pd's and Pt's in intermetallics were about 0.6 too high."}, "notes": ["A positive shift is a higher binding energy than the reference's. The initial-state part is from the level's depth in the ground state, and the screening part is positive where the hole is screened less well than in the reference. Satellites, vibrations and surfaces are left out.", "The level's depth is from the crystal's own cell, and the screening part from two runs of the supercell with the same settings, with the hole and without. There the hole's atom is a species of its own, and the others may have softer PAW files.", "The reference was calculated at its measured structure."], "structure": {"cell": {"a": 5.103, "c": 9.444}, "sites": [["Ti", "12i", -0.005, 0.3316, 0.619], ["O", "2c", "1/3", "2/3", 0.25]], "relaxed_in": "r²SCAN", "starting_structure": "a measured one from the Crystallography Open Database"}, "values": {"binding_energy_from_the_fermi_level_eV": 453.83, "binding_energy_shift_eV": 0.03, "initial_state_part_eV": 0.0, "screening_part_eV": 0.04, "counted_from": "the Fermi level", "reference_counted_from": "the Fermi level"}, "ground_state": {"method": "r²SCAN", "program": "our DFT code", "energy_above_hull_meV_per_atom": 0, "magnetic_order": "none"}, "run_times": {"this_property": ["VASP, r²SCAN ground state with its core levels, 2 runs: 37 s (2 atoms, 6,776 k-points) and 6.8 min (14 atoms, 600 k-points) on 16 vCPUs (AMD EPYC).", "VASP, r²SCAN ΔSCF core-level binding energy from a ground state and a core-hole run, 2 runs: 8.3 min (36 atoms, 4×4×4 k-mesh) and 20 min (42 atoms, 48 k-points) on 16 vCPUs (AMD EPYC).", "Together these used 9.6 vCPU-hours.", "Its runs, timed or not, include those on its reference."]}}